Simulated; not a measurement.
{"formula": "CaCu5In", "space_group": "I-4m2", "property": "optical response and colour of a metal", "method": {"name": "r²SCAN", "program": "dft", "known_error": "In our tests on 21 metals, its reflectance near 633 nm missed the measured one by 4 percentage points in the median, but by 19 to 28 in copper, TiN and AuAl₂, and in an earlier test by 38 in VN."}, "notes": ["The spectrum is that of independent particles, without local fields or spin–orbit coupling. The free electrons' damping isn't calculated, but taken as 0.1 eV. The transitions between bands are smeared by 0.1 eV, and their lifetimes, which would smooth peaks and dips, are left out.", "A reflectance is a flat surface's at normal incidence, and the colour is that of its mirror reflection in daylight. They and ε are means over polarisations. The film is free-standing and has that mean ε, and the sunlight is AM1.5G. The sphere is far smaller than the wavelength, and a value for a range is a mean over photon energy.", "r²SCAN puts the filled d bands of Cu too high, so any transitions from them begin too low, in a true metal by some tenths of an eV.", "The lowest plasmon is taken as the first energy at which ε₁ rises through zero with an ε₂ under 2, or under 5 if that zero is sharp. The strongest peak of energy loss can lie far higher. Over 8 eV ε₁ often grazes zero, so the plasmon can be many eV wide, and another zero could have counted. Its energy hasn't been tested against measurement."], "structure": {"cell": {"a": 6.531, "c": 5.107}, "sites": [["Ca", "2a", 0, 0, 0], ["Cu", "2c", 0, 0.5, 0.25], ["Cu", "8g", 0.3135, 0.3135, 0], ["In", "2d", 0, 0.5, 0.75]], "relaxed_in": "r²SCAN", "starting_structure": "a guess, made by putting other elements into a structure that a learned potential had relaxed, and scaling its cell"}, "values": {"unscreened_plasma_energy_of_free_electrons_eV": 4.89, "least_unscreened_plasma_energy_over_polarisations_eV": 4.47, "polarisation_of_plasmon_and_onset": "across c", "lowest_plasmon_eV": 11.91, "interband_onset_eV": null, "reflectance_percent": {"450 nm": 51, "550 nm": 65, "633 nm": 77, "650 nm": 78}, "permittivity_at_633_nm": {"ε1": -15, "ε2": 9.5}, "interband_ε2": {"0.5 eV": 107, "0.75 eV": 60, "1 eV": 37, "1.25 eV": 36, "1.5 eV": 22, "2 eV": 8.6, "3 eV": 8.4, "5 eV": 5.2}, "plasmonic_quality_−ε1/ε2_at_633_nm": 1.5, "colour_CIELAB": {"L*": 85, "a*": 6, "b*": 13, "C*": 14}, "sunlight_absorbed_by_an_opaque_piece_percent": 27, "daylight_through_a_10_nm_film_percent": 41, "width_of_hyperbolic_range_eV": 0.0, "absorption_of_a_small_sphere_in_water_um2_per_um3": {"400 to 700 nm": 26, "700 to 1350 nm": 2.8}, "mean_interband_ε2_from_800_to_2500_nm": 46}, "ground_state": {"method": "r²SCAN", "program": "dft", "energy_above_hull_meV_per_atom": 99, "magnetic_order": "none"}, "notes_on_the_results": {"notes": ["The free electrons' plasma energy is 4.89 eV (5.1 across c and 4.5 along c). The plasmon is given for light polarised across c, where the crystal conducts best. With the transitions between bands, the lowest plasmon lies at 11.91 eV, where that polarisation's ε₁ rises through zero and ε₂, with the free electrons' part, is 1.0.", "For light polarised across c, the ε₂ of the transitions between bands is already over 1 at 0.3 eV, the lowest energy that is looked at, so no onset is given. A clear window, in which it stays under 1 just above the plasmon, is looked for only where the plasmon lies under 5 eV.", "The absorption of a small sphere of it in water has no strong, clear peak between 0.5 and 5 eV, but rises to 101 μm² per μm³ by 5 eV. The sphere's plasmon needs ε₁ near −3.5 and a small ε₂.", "From 1.16 eV to 1.23 eV, ε₁ is negative for one polarisation and positive for another. But to count as hyperbolic it has to be larger in size than ε₂ in both, and no such range is 0.05 eV wide. Within that stretch it comes nearest at 1.20 eV, where ε is −36 + 30i across c and 1.4 + 47i along c."]}, "run_times": {"this_property": ["r²SCAN single point with independent-particle optics (7 atoms, 9×9×9 k-mesh, 99 bands, k·p interpolation between the k-points): 97 s on 4 vCPUs (Intel Xeon)."]}}